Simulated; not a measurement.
{"formula": "Mg4ZnTa3N8", "space_group": "R-3m", "property": "relaxed structure and formation energy", "method": {"name": "r²SCAN", "program": "dft", "known_error": "On compounds other than oxides and halides in our tests, it missed measured formation enthalpies by 0.06 eV per atom and volumes by 1.6% on average. Its competing phases and elements may have used any of our builds. Put on one zero, their energies agreed within 0.13 meV per atom in nine of ten, but about one magnetic run in fifty ended in another state."}, "notes": ["A learned potential took the relaxation's first steps, and DFT finished it. No distortion of lower symmetry was looked for, except any that an order of spins or orbitals brings, so the crystal may be unstable against one.", "The values with spin–orbit coupling rest on a further run, with no atom moved. All the others leave it out.", "The hull is built from a list of measured and predicted phases of these elements, in the same method. Most of those were relaxed by a learned potential and then loosely by DFT, which in a few left the potential's cell as it was.", "In our tests the cohesive energies of 22 transition metals missed by 0.4 eV per atom on average, and a compound carries its elements' errors in proportion.", "The states at the Fermi level are averaged over about 0.1 eV.", "A label such as Mg1 counts that element's sites, in the structure's order.", "The formation energy is relative to hcp Mg, hcp Zn, bcc Ta and N₂ molecules.", "Our list of phases has no other structure of this formula, so none was compared."], "structure": {"cell": {"a": 6.154, "c": 15.188}, "sites": [["Mg", "3a", 0, 0, 0], ["Mg", "9e", 0.5, 0, 0], ["Zn", "3b", 0, 0, 0.5], ["Ta", "9d", 0.5, 0, 0.5], ["N", "6c", 0, 0, 0.2462], ["N", "18h", 0.1603, 0.8397, 0.0879]], "relaxed_in": "r²SCAN", "before_relaxation": {"source": "a calculated one from the Alexandria database", "space_group": "R-3m", "cell": {"a": 6.197, "c": 15.314}, "sites": [["Mg", "3a", 0, 0, 0], ["Mg", "9e", 0.5, 0, 0], ["Zn", "3b", 0, 0, 0.5], ["Ta", "9d", 0.5, 0, 0.5], ["N", "6c", 0, 0, 0.2462], ["N", "18h", 0.16, 0.84, 0.0877]]}}, "values": {"formation_energy_eV_per_atom": -1.14, "energy_above_hull_meV_per_atom": 76, "cohesive_energy_eV_per_atom": 5.55, "band_gap_eV": 0.0, "states_at_fermi_level_per_eV_per_atom": 0.16, "unenhanced_sommerfeld_coefficient_mJ_per_K2_per_mol_of_atoms": 0.39, "density_g_per_cm3": 8.18, "volume_Å3_per_atom": 10.38, "magnetic_order": "none", "formation_energy_with_spin_orbit_eV_per_atom": -1.137, "band_gap_with_spin_orbit_eV": 0.0, "states_at_fermi_level_with_spin_orbit_per_eV_per_atom": 0.17, "dimensions_of_bonding": 3, "is_polar": false, "nearest_neighbours_Å": {"Ta–N": 2.11, "Mg–N": 2.17, "Zn–N": 2.2}, "neighbours": {"Mg1": "6 N at 2.17 Å [MgN₆ octahedron, angles 86 to 94°]", "Mg2": "6 N (2 at 2.22 and 4 at 2.25 Å) [MgN₆ octahedron]", "Zn": "6 N at 2.20 Å and 6 Ta at 3.08 Å [ZnN₆ octahedron, angles 87 to 93°]", "Ta": "6 N (4 at 2.11 and 2 at 2.15 Å), 2 Zn at 3.08 Å and 4 Ta at 3.08 Å [TaN₆ octahedron]", "N1": "3 Ta at 2.15 Å and 3 Mg at 2.22 Å", "N2": "2 Ta at 2.11 Å, 3 Mg (1 at 2.17 and 2 at 2.25 Å) and 1 Zn at 2.20 Å"}, "shortest_distances_of_other_pairs_Å": {"Mg–Mg": 3.08, "Mg–Zn": 3.09, "Mg–Ta": 3.09}, "lowest_mixture_of_other_formulas": [{"formula": "Mg2TaN3", "space_group": "C2/m", "share_of_atoms": 0.75, "formation_energy_eV_per_atom": -1.323, "structure_is_by_analogy": true}, {"formula": "Ta3N5", "space_group": "Cmcm", "share_of_atoms": 0.125, "formation_energy_eV_per_atom": -1.274, "structure_is_from": "the Materials Project"}, {"formula": "Zn2TaN3", "space_group": "Cmc2_1", "share_of_atoms": 0.094, "formation_energy_eV_per_atom": -0.689, "structure_is_from": "the Materials Project"}, {"formula": "Zn", "share_of_atoms": 0.031}], "energy_above_that_mixture_meV_per_atom": 76}, "notes_on_the_results": {"notes": ["Through its 6 N, Mg1 shares edges with 6 Mg and 6 Ta, and corners with 6 Zn. Through its 6 N, Mg2 shares edges with 6 Mg, 2 Zn and 4 Ta, and corners with 6 Ta. Through its 6 N, Zn shares edges with 6 Mg and 6 Ta, and corners with 6 Mg. Through its 6 N, Ta shares edges with 6 Mg, 2 Zn and 4 Ta, and corners with 6 Mg.", "No lower state came from starting with parallel spins.", "Its Fermi level lies about 0.7 eV above a gap of about 0.7 eV, with 1 electron between them for every 16 atoms."]}, "run_times": {"relaxation_and_ground_state": ["The learned potential PET-MAD, first guess at the structure, which DFT may not use (16 atoms): 20 s on 4 vCPUs (AMD EPYC).", "r²SCAN single point, 4 runs (16 atoms): from 10 s (6×6×6 k-mesh, light settings) to 13 s (6×6×6 k-mesh, spin-polarised, light settings) on 4 vCPUs (AMD EPYC), summing to 47 s.", "r²SCAN single point (16 atoms, 11×11×11 k-mesh): 16 s on 16 vCPUs (AMD EPYC).", "r²SCAN relaxation (16 atoms, 6×6×6 k-mesh, 6 steps): 8 s on 16 vCPUs (AMD EPYC).", "r²SCAN single point with band energies (16 atoms, 320 k-points, bands at 162 k-points): 11 s on 16 vCPUs (AMD EPYC).", "r²SCAN single point with density of states (16 atoms, 5×5×5 k-mesh, 10×10×10 k-mesh for the density of states): 8 s on 16 vCPUs (AMD EPYC).", "r²SCAN+SOC single point with density of states (16 atoms, 5×5×5 k-mesh, 10×10×10 k-mesh for the density of states): 21 s on 16 vCPUs (AMD EPYC).", "Together these used 22 vCPU-minutes."]}}